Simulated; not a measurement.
{"formula": "V5W7", "space_group": "C2/m", "property": "orbital make-up of the electronic states", "method": {"name": "r²SCAN, with Löwdin's projections of the states", "program": "our DFT code", "known_error": "In our tests on 61 crystals, our DFT code and VASP agreed within 0.05 eV on a centre and 1 point on a share nine times in ten, but another choice of orbitals often changes a share by 10 to 60% of itself, and typically moves a centre by 0.1 eV, or by 0.3 for an early metal's d and 0.7 for a metal's p."}, "notes": ["Our DFT code projects the states on free atoms' orbitals, made orthogonal by Löwdin's method, and our own script averages over energy, so counts and shares are approximate.", "A shell's centre is the mean energy of the middle 80% of its filled states, over all its element's atoms, and its marks are the means around their 10% and 90% points. Its count includes its share of the bonds, so a formally empty shell has one too.", "Energies are from the Fermi level, and states are counted down to −17 eV. A shell may have gaps between its marks, so its centre is a mean and needn't be a level. Weight in a distant band can pull a mark far out, and the centre too.", "Densities of states are of both spins, and are converged to about 5%, except beside narrow peaks and in dips. Those at the Fermi level are averaged over about 0.1 eV, so beside a steep edge they take in its tail.", "The rest of the states lies in shells that aren't named, such as most elements' outer s, or in no orbital, as between the atoms. Most metals' empty p shells aren't projected on, so their neighbours' counts and shares take in part of that weight.", "These states are calculated without spin–orbit coupling, which would split W 5d."], "values": {"filled_shells": {"V 3d": {"electrons_per_atom": 3.9, "centre_eV": -1.5, "lower_mark_eV": -3.7, "upper_mark_eV": -0.3}, "W 5d": {"electrons_per_atom": 5.0, "centre_eV": -2.46, "lower_mark_eV": -4.5, "upper_mark_eV": -0.7}}, "states_at_the_fermi_level_per_eV_per_atom": 0.6, "mean_states_per_eV_per_atom_in_ranges_from_the_fermi_level": {"−1.5 to 0 eV": 1.31, "−0.3 to 0 eV": 0.9, "0 to 0.3 eV": 0.49, "0 to 1.5 eV": 0.5}, "shares_at_the_fermi_level_percent": {"V 3d": 49, "W 5d": 33, "the rest": 18}, "states_at_the_fermi_level_per_eV_per_atom_of_its_element": {"V 3d": 0.71, "W 5d": 0.34}}, "structure": {"cell": {"a": 13.079, "b": 3.093, "c": 8.751, "beta": 90.22}, "sites": [["V", "2a", 0, 0, 0], ["V", "4i", 0.1667, 0, 0.7475], ["V", "4i", 0.3313, 0, 0.4991], ["W", "2c", 0, 0, 0.5], ["W", "4i", 0.1686, 0, 0.2534], ["W", "4i", 0.3344, 0, 0.001], ["W", "4i", 0.4982, 0, 0.2496]], "relaxed_in": "r²SCAN", "starting_structure": "a calculated one from the Alexandria database"}, "ground_state": {"method": "r²SCAN", "program": "our DFT code", "energy_above_hull_meV_per_atom": 12, "magnetic_order": "none"}, "notes_on_the_results": {"notes": ["Within 1.5 eV of the Fermi level the density of states, per eV and atom and averaged over about 0.1 eV, is highest (1.61) at −0.95 eV. It stays above half of that from −2.53 to −0.08 eV, which reaches beyond those 1.5 eV. Within 1.5 eV of the Fermi level it is lowest (0.37) at +0.40 eV."]}, "run_times": {"this_property": ["Our DFT code, r²SCAN single point with density of states (12 atoms, 576 k-points, 3,872-point k-mesh for the density of states): 1.8 min on 16 vCPUs (AMD EPYC)."]}}